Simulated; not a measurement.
{"material": "amorphous SiO₂/largely crystalline HfO₂ with an oxide layer of 75% Dy and 25% Sr", "family": "dipole layers between amorphous silica and largely crystalline hafnia", "design": {"dopant": "Dy", "codopant": "Sr", "share": 25}, "added_cations_1e14_per_cm2": {"Dy": 5.44, "Sr": 1.81}, "method": "Learned potentials made this structure. NEP89 quenched the two films, and PET-MAD relaxed them, and then, with every mass set to 25 u, melted the middle of the stack at 5000 K, held it at 3200 K for 4.5 ps, cooled it to 1400 K in 9 ps and then to 100 K, and relaxed it. r²SCAN in our DFT code at 500 eV (PAW, Γ point, dipole correction) then relaxed it for up to 12 steps, towards 0.12 eV/Å. Atoms tagged 0 stayed where the potentials put them, and those tagged 2 moved as one body. The undoped stacks' and crystalline oxides' values were calculated beforehand in our DFT code, with the same PAW files. A threshold shift is the vacuum step of a blank, which is the same stack with a layer of HfO₂, less this stack's. The learned potential is poor for open 4f shells, so it melted Y in place of Dy, and only the DFT relaxation tells the two apart. There Dy is trivalent, with its 4f electrons held in the core, so their levels are left out of the gap.", "check_against_measurements": "This method missed its check: for six elements, differences between mean shifts were 0.32 V off, where 0.25 was allowed and predicting no change gives 0.44. That supports a large change's direction, and not its size. The other quantities are unchecked. Measured with Dy alone, in other stacks: about −0.25 V from a 1 nm cap, of which an unknown share reached the interface (Van Elshocht et al., Journal of Vacuum Science and Technology B 27, 209, 2009). Measured with Sr alone, in other stacks: the most negative of five caps of unknown dose (Kirsch et al., Applied Physics Letters, 2008), whose shifts were 0.25 to 0.6 V in size (Sivasubramani et al., VLSI Symposium 2007).", "limits": "There is no silicon channel, gate metal or fixed charge, and the layer was put at the interface by hand. The potentials have no explicit long-range electrostatics. PET-MAD's energies favour large dipoles more than r²SCAN's do, so it probably exaggerates differences between layers. The slab's free faces can set its gap. The melt's height is fixed by an assumed volume for each oxide, which the added thickness mostly repeats.", "note": "This is one small glass. Its step scatters from glass to glass by 0.6 to 1.2 V, depending on the layer, so only the mean of many is a prediction. A state's shares are as our DFT code divides it among the atoms, and another division would give other shares.", "caution": "Some of these results are doubtful; see the notes after them.", "zero_of_the_shifts": "The blank only adds HfO₂ to HfO₂, which should shift nothing, yet its vacuum step lies 0.26 ± 0.05 V from that of the stack with no layer, for an unknown cause. So the zero of these shifts is unsure by about that much, and those from the blank were mostly more negative than the measured ones.", "threshold_shift_of_all_cells_V": {"mean": -0.654, "standard_error": 0.077, "cells": 128, "mean_from_the_stack_with_no_layer": -0.39}, "r2SCAN": {"vacuum_step_hafnia_less_silica_eV": -0.582, "slab_gap_eV": 3.99, "highest_filled_state_shares": {"Si": 0.0, "O": 0.93, "Hf": 0.01, "Dy": 0.04, "Sr": 0.01}, "lowest_empty_state_shares": {"Si": 0.16, "O": 0.68, "Hf": 0.02, "Dy": 0.11, "Sr": 0.03}, "threshold_shift_V": -0.81, "largest_force_left_eV_per_angstrom": 0.874, "dopants": {"Dy": {"effective_coordination_number": 5.36, "oxygen_bond_angstrom": 2.274, "share_of_its_oxygens_on_Si": 0.12, "share_of_its_oxygens_on_Hf": 0.71}, "Sr": {"effective_coordination_number": 4.82, "oxygen_bond_angstrom": 2.498, "share_of_its_oxygens_on_Si": 0.1, "share_of_its_oxygens_on_Hf": 0.8}}, "Si_O_Si_bridges": 48, "oxygens_on_one_Si": 1, "O_O_bonds": 0}, "structure_from_the_learned_potentials": {"cell_angstrom": [10.5, 10.5, 29.0], "elements": "Si O O O O O O O O O Si Si O Si O O O O O Si O O Si Si Si O O Si O O O O O Si Si Si Si O O O Si O Si O O Si O Si O O O O O O O Si Si O O Si O Si Si O O Si O O O O O Si Hf Hf O Hf Hf O O O Hf O Hf O O O O O O O O O O O Hf Hf O O O O O O O O O O O Hf O O O Hf O Hf Hf O Hf O O Hf O Hf Hf O O Hf O O Hf O O Hf Hf O Hf O O O Hf O Hf O O Hf O O O O Dy Dy O Dy O Sr O Dy O O Sr O Dy Dy O", "tags": "0100100000001111101000011001101000111101010101101010101100100110000111101112121222122222222111221122211212211212121112121222111221112121111212211111111111111111111", "positions_angstrom": [[1.001, 0.464, 6.179], [0.852, 9.338, 10.004], [0.733, 9.462, 5.552], [10.414, 1.648, 5.837], [2.912, 9.294, 11.894], [9.079, 9.995, 8.516], [3.467, 5.588, 7.391], [7.79, 6.24, 5.191], [2.524, 7.428, 5.566], [0.857, 7.606, 7.504], [3.625, 1.691, 6.642], [9.263, 5.832, 5.773], [9.948, 5.742, 12.146], [4.442, 9.593, 11.583], [4.246, 2.396, 15.153], [8.145, 4.33, 11.869], [7.769, 6.774, 11.28], [1.061, 4.887, 7.74], [0.664, 0.117, 12.258], [0.24, 6.236, 8.133], [2.949, 3.075, 7.129], [9.174, 3.035, 7.87], [0.988, 7.881, 5.901], [8.888, 5.592, 10.828], [2.406, 3.826, 11.232], [4.939, 6.402, 5.242], [7.831, 2.153, 5.813], [0.13, 1.519, 11.567], [10.254, 6.219, 9.726], [4.55, 7.909, 7.323], [4.964, 1.879, 10.045], [6.599, 3.22, 7.87], [0.977, 0.293, 7.784], [2.572, 4.368, 8.003], [7.916, 2.79, 11.664], [0.063, 10.422, 9.055], [0.893, 6.244, 12.6], [7.434, 9.146, 10.391], [10.41, 6.859, 5.181], [5.532, 8.43, 11.975], [3.802, 6.824, 6.358], [7.769, 2.353, 10.105], [9.294, 2.764, 6.247], [8.151, 4.836, 9.499], [5.089, 1.95, 5.975], [6.631, 7.807, 10.871], [2.679, 4.025, 9.625], [7.906, 3.385, 8.848], [1.231, 2.74, 11.65], [3.947, 0.714, 7.876], [4.763, 0.554, 12.36], [9.305, 6.053, 7.398], [10.417, 1.237, 9.994], [6.349, 5.993, 7.353], [2.061, 5.256, 11.927], [4.949, 2.064, 11.635], [7.565, 9.588, 8.846], [6.233, 4.165, 5.416], [0.942, 7.842, 12.208], [6.339, 5.727, 5.746], [6.504, 0.295, 8.621], [4.995, 0.572, 9.071], [1.32, 9.254, 11.565], [2.498, 0.951, 5.731], [7.126, 8.416, 7.828], [6.422, 2.822, 6.283], [9.533, 4.225, 5.521], [1.004, 6.185, 14.217], [5.716, 7.206, 9.662], [3.799, 3.184, 11.922], [4.526, 9.834, 9.994], [5.906, 7.376, 8.058], [1.851, 2.814, 19.703], [8.739, 2.718, 19.785], [0.053, 1.745, 19.729], [8.822, 7.064, 23.39], [5.372, 8.006, 19.7], [1.818, 8.318, 21.806], [7.078, 9.461, 20.076], [1.822, 0.343, 22.001], [3.571, 9.73, 22.29], [5.321, 8.318, 21.808], [7.134, 5.444, 18.336], [0.074, 5.914, 23.814], [3.571, 3.107, 23.761], [8.821, 5.591, 22.004], [0.071, 8.354, 23.763], [5.32, 3.067, 21.805], [7.067, 3.106, 23.76], [7.071, 8.356, 23.766], [3.572, 0.667, 23.814], [5.337, 4.206, 18.102], [3.602, 4.204, 20.094], [8.434, 1.628, 17.967], [3.572, 4.479, 22.29], [0.071, 9.729, 22.292], [1.861, 4.181, 18.208], [3.563, 1.658, 20.068], [0.072, 3.106, 23.759], [7.07, 0.667, 23.819], [1.822, 3.069, 21.805], [7.154, 6.942, 19.8], [0.115, 4.229, 20.159], [3.572, 5.916, 23.817], [3.575, 9.448, 20.188], [8.82, 8.318, 21.808], [5.323, 0.342, 22.0], [8.867, 2.971, 16.429], [6.744, 10.363, 16.216], [5.32, 5.593, 22.001], [1.722, 6.708, 17.971], [7.071, 9.729, 22.294], [10.477, 8.257, 15.847], [1.823, 7.063, 23.388], [5.3, 2.856, 19.688], [10.294, 4.512, 16.31], [6.949, 0.248, 18.417], [8.82, 0.342, 22.005], [8.714, 9.471, 17.975], [5.322, 1.814, 23.388], [8.961, 6.654, 17.955], [8.821, 1.814, 23.39], [5.321, 7.064, 23.39], [7.07, 5.917, 23.814], [5.242, 1.417, 18.149], [3.586, 0.249, 18.612], [7.0, 1.634, 19.998], [0.072, 0.666, 23.815], [1.822, 1.816, 23.388], [3.397, 5.464, 16.265], [0.074, 9.426, 20.05], [1.801, 8.084, 19.632], [7.07, 4.48, 22.29], [10.141, 1.402, 16.08], [0.072, 4.479, 22.289], [5.247, 9.37, 18.188], [7.035, 4.2, 20.11], [3.6, 6.95, 19.715], [8.895, 8.108, 19.583], [1.824, 5.594, 21.998], [0.101, 5.386, 18.468], [3.567, 8.357, 23.76], [8.82, 3.068, 21.806], [3.594, 5.456, 18.276], [7.512, 5.137, 16.333], [5.471, 6.751, 17.897], [3.898, 8.48, 15.355], [8.829, 4.071, 18.31], [2.116, 7.389, 15.796], [8.91, 9.693, 15.694], [9.185, 1.899, 12.258], [9.253, 6.41, 15.485], [7.723, 7.967, 15.17], [5.456, 4.416, 15.396], [6.404, 2.412, 12.35], [5.806, 1.202, 14.691], [7.362, 2.582, 15.214], [2.095, 1.539, 17.987], [1.992, 3.174, 15.923], [0.077, 6.91, 19.884], [5.76, 8.292, 16.223], [0.2, 0.301, 18.139], [2.019, 9.412, 18.096]]}, "structure_after_r2SCAN": {"cell_angstrom": [10.5, 10.5, 29.0], "elements": "Si O O O O O O O O O Si Si O Si O O O O O Si O O Si Si Si O O Si O O O O O Si Si Si Si O O O Si O Si O O Si O Si O O O O O O O Si Si O O Si O Si Si O O Si O O O O O Si Hf Hf O Hf Hf O O O Hf O Hf O O O O O O O O O O O Hf Hf O O O O O O O O O O O Hf O O O Hf O Hf Hf O Hf O O Hf O Hf Hf O O Hf O O Hf O O Hf Hf O Hf O O O Hf O Hf O O Hf O O O O Dy Dy O Dy O Sr O Dy O O Sr O Dy Dy O", "tags": "0100100000001111101000011001101000111101010101101010101100100110000111101112121222122222222111221122211212211212121112121222111221112121111212211111111111111111111", "positions_angstrom": [[1.001, 0.464, 6.179], [1.0, 9.404, 9.864], [0.733, 9.462, 5.552], [10.414, 1.648, 5.837], [2.961, 9.167, 11.905], [9.079, 9.995, 8.516], [3.467, 5.588, 7.391], [7.79, 6.24, 5.191], [2.524, 7.428, 5.566], [0.857, 7.606, 7.504], [3.625, 1.691, 6.642], [9.263, 5.832, 5.773], [10.037, 5.68, 12.183], [4.494, 9.545, 11.58], [4.6, 2.657, 14.393], [8.237, 4.246, 11.883], [7.801, 6.711, 11.293], [1.061, 4.887, 7.74], [0.686, 0.026, 12.174], [0.24, 6.236, 8.133], [2.949, 3.075, 7.129], [9.174, 3.035, 7.87], [0.988, 7.881, 5.901], [8.932, 5.542, 10.846], [2.436, 3.752, 11.124], [4.939, 6.402, 5.242], [7.831, 2.153, 5.813], [0.17, 1.474, 11.535], [10.261, 6.175, 9.734], [4.55, 7.909, 7.323], [4.939, 1.822, 10.071], [6.599, 3.22, 7.87], [0.977, 0.293, 7.784], [2.572, 4.368, 8.003], [7.959, 2.703, 11.632], [0.063, 10.439, 9.026], [1.048, 6.251, 12.317], [7.479, 9.108, 10.388], [10.41, 6.859, 5.181], [5.584, 8.369, 11.98], [3.802, 6.824, 6.358], [7.836, 2.314, 10.064], [9.294, 2.764, 6.247], [8.147, 4.822, 9.528], [5.089, 1.95, 5.975], [6.686, 7.765, 10.864], [2.718, 3.9, 9.543], [7.906, 3.385, 8.848], [1.259, 2.698, 11.625], [3.947, 0.714, 7.876], [4.796, 0.493, 12.32], [9.305, 6.053, 7.398], [10.435, 1.247, 9.962], [6.349, 5.993, 7.353], [2.125, 5.245, 11.62], [4.938, 2.023, 11.674], [7.565, 9.588, 8.846], [6.233, 4.165, 5.416], [0.879, 7.772, 11.762], [6.339, 5.727, 5.746], [6.504, 0.295, 8.621], [4.984, 0.547, 9.081], [1.402, 9.23, 11.415], [2.498, 0.951, 5.731], [7.126, 8.416, 7.828], [6.422, 2.822, 6.283], [9.533, 4.225, 5.521], [1.469, 6.442, 13.854], [5.75, 7.173, 9.662], [3.774, 3.147, 11.856], [4.542, 9.767, 9.98], [5.906, 7.376, 8.058], [2.55, 2.556, 18.644], [9.422, 2.412, 18.79], [0.728, 1.475, 18.674], [9.51, 6.779, 22.383], [6.111, 7.743, 18.756], [2.507, 8.033, 20.799], [7.754, 9.176, 19.141], [2.51, 0.058, 20.994], [4.259, 9.445, 21.283], [6.009, 8.033, 20.801], [7.806, 5.212, 17.44], [0.762, 5.629, 22.807], [4.259, 2.822, 22.754], [9.51, 5.306, 20.997], [0.759, 8.069, 22.756], [6.008, 2.782, 20.798], [7.755, 2.821, 22.753], [7.759, 8.071, 22.758], [4.261, 0.382, 22.807], [5.969, 4.067, 17.088], [4.27, 3.932, 19.106], [9.131, 1.365, 16.977], [4.26, 4.194, 21.283], [0.759, 9.444, 21.285], [2.638, 3.966, 17.109], [4.255, 1.379, 18.962], [0.76, 2.82, 22.752], [7.758, 0.382, 22.812], [2.51, 2.784, 20.798], [7.89, 6.648, 18.949], [0.871, 3.946, 19.121], [4.26, 5.631, 22.81], [4.213, 9.184, 19.172], [9.508, 8.033, 20.801], [6.011, 0.058, 20.993], [9.366, 2.836, 15.502], [7.444, 10.099, 15.38], [6.008, 5.308, 20.994], [2.339, 6.498, 16.949], [7.759, 9.444, 21.287], [11.145, 8.73, 15.151], [2.511, 6.778, 22.381], [5.924, 2.642, 18.638], [10.894, 4.34, 15.425], [7.656, -0.041, 17.468], [9.508, 0.057, 20.998], [9.324, 9.241, 17.1], [6.01, 1.529, 22.381], [9.644, 6.438, 17.022], [9.509, 1.529, 22.383], [6.009, 6.779, 22.383], [7.758, 5.632, 22.807], [5.87, 1.194, 16.973], [4.234, -0.068, 17.533], [7.616, 1.382, 18.965], [0.76, 0.381, 22.808], [2.51, 1.53, 22.381], [4.45, 6.216, 15.292], [0.779, 9.16, 19.046], [2.453, 7.798, 18.692], [7.758, 4.195, 21.282], [10.66, 1.345, 14.954], [0.76, 4.194, 21.282], [5.957, 9.136, 17.295], [7.658, 3.927, 19.12], [4.295, 6.691, 18.649], [9.579, 7.852, 18.635], [2.512, 5.308, 20.991], [0.811, 5.101, 17.443], [4.255, 8.072, 22.753], [9.508, 2.783, 20.799], [4.287, 5.363, 17.138], [8.182, 4.95, 15.401], [6.333, 6.606, 17.011], [4.581, 9.308, 15.03], [9.472, 3.84, 17.394], [2.716, 7.858, 15.187], [9.424, 9.785, 14.534], [9.225, 1.803, 12.205], [9.772, 6.372, 14.8], [8.313, 7.876, 14.244], [6.169, 4.385, 14.265], [6.422, 2.447, 12.213], [5.887, 1.07, 14.672], [7.699, 2.384, 14.577], [2.706, 1.226, 16.94], [2.321, 2.781, 14.92], [0.762, 6.626, 18.917], [6.344, 8.08, 15.321], [0.798, -0.042, 17.068], [2.659, 9.083, 17.115]]}, "notes_on_the_results": {"known_limit": "Where our DFT code holds a lanthanide's 4f shell in the core, it uses pslibrary's PAW files with an added f projector. That projector was set by agreement with VASP, so a repeat in VASP isn't wholly independent. "}, "run_times": ["melt and quench of 2 cells with the learned potential PET-MAD, 64 runs (163 atoms): 3,008 to 5,317 s each on 4 vCPUs (AMD EPYC, Intel Xeon).", "r²SCAN relaxation in our DFT code, 128 runs (163 atoms): 132 to 800 s each on 16 vCPUs (AMD EPYC, Intel Xeon).", "HSE06 single point in our DFT code, 4 runs (163 atoms): 485 to 1,202 s each on 16 vCPUs (AMD EPYC, Intel Xeon)."]}